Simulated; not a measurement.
{"material": "perovskite LaLuO₃, as a (110) film at 0% biaxial strain", "wanted": "its permittivity, soft modes and gap, as a capacitor's dielectric", "series": ["perovskite LaMO₃, as a (110) film at 0% biaxial strain: M changes", "perovskite LaLuO₃, as a (hkl) film at 0% biaxial strain: the film's plane changes", "perovskite LaLuO₃, as a (110) film under biaxial strain: the strain changes"], "method": "Plane-wave PAW DFT in VASP 6.6.1 (a patched build, r10), at 0 K and without spin, in a neutral periodic cell, La₄Lu₄O₁₂. It has a cutoff of 600 eV, mostly the GW potentials, a correction for Pulay stress, and 16 k-points, moved a quarter of a step off Γ. The 4f shell of Lu is held in the core. The learned potential PET-MAD searched for distortions from 34 shaken starts, in 2 orientations, and PBEsol relaxed its lowest 3 minima and went on from the lowest. Each functional relaxed the atoms and the lattice itself, and went on downhill wherever a vibration at Γ was unstable, alone or with a strain, whose stiffness was taken from the learned potential. So only distortions with this cell's period were tried. The film is a bulk cell with no surfaces, which can stretch and shear out of its plane. Its strain is counted from the stress-free cell's lattice in the same functional, made cubic at its own volume, and is positive in tension. Force constants are by central differences: along all 57 directions in PBEsol, and along the soft and polar ones (11 in r²SCAN+rVV10 and 11 in the LDA) in the others, with PBEsol's between the rest. Optical permittivities and Born charges are by perturbation theory, which VASP doesn't have for meta-GGAs. So each permittivity that is labelled r²SCAN+rVV10 has that functional's structure and forces, but PBEsol's optical part and Born charges on that structure. For fields of 1 MV/cm, the atoms are relaxed at fixed strain under the field's forces on their zero-field Born charges, with the symmetry that the field leaves. Gaps are on a finer mesh through Γ. A hybrid's is for the r²SCAN+rVV10 structure, as PBEsol's gap there plus the hybrid's change from it on a coarse mesh. The dielectric-dependent hybrid is PBE0 with its share of exact exchange set to 1 over PBEsol's mean optical permittivity there.", "definitions": "Permittivities are relative and at fixed strain, for one domain with classical ions at 0 K, and have no part from moving walls, hopping defects or carriers. a, b and c are the conventional axes of the ideal perovskite structure, as this cell deforms them. Where it shears them, values along a, b and c are along the three perpendicular directions that lie nearest to them. A mean is a third of the trace. A numerical range is for every force constant being 0.1 eV/Å² stiffer or softer, and a permittivity is given as over a value where a direction that carries a dipole is too flat to resolve. The permittivity between two fields is the change in electric displacement over the change in field, each applied to the relaxed cell. An axis's soft mode is the lowest transverse vibration that gives at least a tenth of the ions' permittivity along it, or else the one that gives most. Where several give about a tenth, a slight change in the forces can change which that is. Even with no strain, a film's plane can split equal vibrations, and so their share. Vibrations within 5 per cm of each other count as one. A negative frequency is an imaginary one. A polar distortion is one that allows a polarisation which the ions on their ideal sites wouldn't, and may be only a dopant's off-centring. Shifts are from the nearest ideal sites, less the anions' mean shift. Their polarisation has no part from the electrons, and includes that of the atoms that move around a dopant or vacancy, which isn't ferroelectricity. Space groups hold within 0.012 Å, and coordinations are Hoppe's effective ones. A cell's framework is the bonds of the cations on Lu's sites, up to 1.3 times each one's mean length. The cell counts as its phase while it keeps most of the ideal framework's bonds, gains few others, and keeps roughly its shape, so it may be tilted, distorted, or rebuilt around a dopant.", "known_errors": ["Against measurements, where the first method is judged by marks that were set beforehand. In these checks alone, a cell with any polar distortion counts as having a 1/ε of 0, since none of the measured crystals is ferroelectric.", "1/ε of zirconates, hafnates, scandates and like perovskites at room temperature, in r²SCAN+rVV10, PBEsol and the LDA: 22 values are off by a mean 10%, 13% and 11%, or with signs −2.5%, −8% and −2.3% (mark 20%). That passes.", "1/ε between undoped oxides or their axes, in r²SCAN+rVV10, PBEsol and the LDA: 20 changes are off by 23%, 24% and 26% of their mean size (mark 50%); the sign is right in 20, 20 and 20 of 20 (mark 80%). That passes. Scored again afterwards, with each polar cell's own permittivity: 20 changes are off by 24%, 26% and 26% of their mean size; the sign is right in 20, 19 and 20 of 20.", "Anatase's soft mode under strain, with no measurement on strained rutile, in r²SCAN+rVV10, PBEsol and the LDA: 3 changes are off by 113%, 121% and 62% of their mean size (mark 50%); the sign is right in 3, 3 and 3 of 3 (mark 100%). That misses.", "The permittivity in a field has no check against measurements for such oxides.", "Undoped oxides' soft modes at room temperature, in r²SCAN+rVV10, PBEsol and the LDA: 11 values are off by a mean 17%, 27% and 15%, or with signs −14%, −27% and −9% (mark 15%). That misses.", "Lattice constants from rutile to RuO₂, IrO₂ and SnO₂, in r²SCAN+rVV10, PBEsol and the LDA: 6 changes are off by 10%, 17% and 16% of their mean size (mark 20%); the sign is right in 6, 6 and 6 of 6 (mark 100%). That passes.", "Undoped oxides' lattice constants at room temperature, in r²SCAN+rVV10, PBEsol and the LDA: 12 values are off by a mean 0.2%, 0.3% and 1.2%, or with signs −0.2%, −0.3% and −1.2% (mark 0.5%). That passes.", "Undoped oxides' optical permittivity, which for the first method is PBEsol's on its structure, in r²SCAN+rVV10, PBEsol and the LDA: 7 values are off by a mean 15%, 16% and 15%, or with signs 15%, 16% and 15% (mark 10%). That misses.", "Undoped oxides' gaps, mostly optical ones, in HSE06, the dielectric-dependent hybrid, r²SCAN+rVV10, PBEsol and the LDA: 18 values are off by a mean 8%, 6%, 29%, 42% and 40%, or with signs −2.6%, 3.0%, −29%, −42% and −40% (mark 10%); 11 changes are off by 38%, 20%, 38%, 48% and 43% of their mean size (mark 50%); the sign is right in 10, 11, 10, 9 and 10 of 11 (mark 80%). That passes.", "A ferroelectric cell's permittivity is that of one frozen domain. So a dopant or strain that makes it more polar can lower it here, and yet raise it at room temperature, by bringing the Curie point nearer. No such permittivity has a check against measurements.", "A finer k-mesh moved a soft mode's force constant by up to 0.1 eV/Å² in rutile, anatase and SrTiO₃, which is about 3% of a permittivity of 100, and 30% of one of 1,000. Equivalent axes can differ by as much. Four cases were repeated whole on finer meshes, which moved their gaps by under 1%.", "In the first 63 repeats in Quantum ESPRESSO, with other potentials, PBEsol's 1/ε differed by a median 3%. Soft crystals differed more: KTaO₃'s permittivity was about 330 here and 2,500 there, and BaO's 109 and 75.", "The learned potential slightly favours polar forms. Of the first 135 cells that were searched again from another seed, two ended lower, by 1 and 4 meV per formula unit. "], "static_permittivity_normal_to_the_film": {"r²SCAN+rVV10": 31.0, "PBEsol": 33.8, "LDA": 31.4}, "static_permittivity_along_a_b_c": {"r²SCAN+rVV10": [27.9, 33.7, 27.9], "PBEsol": [28.8, 38.0, 29.0], "LDA": [27.2, 35.1, 27.1]}, "mean_static_permittivity": {"r²SCAN+rVV10": 29.8, "PBEsol": 31.9, "LDA": 29.8}, "principal_static_permittivities": {"r²SCAN+rVV10": [26.3, 29.4, 33.8], "PBEsol": [27.1, 30.6, 38.1], "LDA": [25.6, 28.7, 35.2]}, "optical_permittivity_along_a_b_c": {"PBEsol on the r²SCAN+rVV10 structure": [4.72, 4.52, 4.72], "PBEsol": [4.72, 4.5, 4.72], "LDA": [4.74, 4.52, 4.74]}, "normal to the film": {"static_permittivity's_numerical_range": {"r²SCAN+rVV10": [29.8, 32.5], "PBEsol": [32.1, 36.0], "LDA": [30.1, 33.1]}, "permittivity_between_fields_of_±1_MV_per_cm": {"r²SCAN+rVV10": 31.0, "PBEsol": 34.0, "LDA": 31.6}, "polarisation_gained_in_each_field_uC_per_cm2": {"r²SCAN+rVV10": [2.66, 2.66], "PBEsol": [2.93, 2.93], "LDA": [2.71, 2.71]}, "energy_stored_in_each_field_J_per_cm3": {"r²SCAN+rVV10": [1.33, 1.33], "PBEsol": [1.47, 1.47], "LDA": [1.36, 1.36]}}, "soft_mode_along_a_b_c_per_cm": {"r²SCAN+rVV10": [128, 90, 128], "PBEsol": [125, 83, 125], "LDA": [130, 88, 130]}, "its_share_of_the_ions'_permittivity": {"r²SCAN+rVV10": [0.2, 0.41, 0.19], "PBEsol": [0.21, 0.48, 0.2], "LDA": [0.21, 0.44, 0.2]}, "the_cell's_lowest_and_highest_optical_vibration_per_cm": {"PBEsol": [76, 640]}, "gap_eV": {"r²SCAN+rVV10": 5.12, "PBEsol": 4.51, "LDA": 4.45, "HSE06": 6.55, "dielectric-dependent hybrid": 6.94}, "dielectric-dependent_hybrid's_share_of_exact_exchange": 0.215, "space_group": {"r²SCAN+rVV10": "P-1", "PBEsol": "P-1", "LDA": "P-1"}, "a_b_c_A": {"r²SCAN+rVV10": [4.149, 4.15, 4.15], "PBEsol": [4.135, 4.14, 4.138], "LDA": [4.106, 4.101, 4.104]}, "angles_deg": {"r²SCAN+rVV10": [89.2, 89.2, 90.0], "PBEsol": [89.1, 89.1, 90.0], "LDA": [89.2, 89.2, 90.0]}, "volume_per_formula_unit_A3": {"r²SCAN+rVV10": 71.45, "PBEsol": 70.82, "LDA": 69.11}, "mean_polar_shift_of_Lu_along_a_b_c_A": {"r²SCAN+rVV10": [0.0, 0.0, 0.0], "PBEsol": [0.0, 0.0, 0.0], "LDA": [0.0, 0.0, 0.0]}, "mean_angle_at_the_anions_that_join_octahedra_deg": {"r²SCAN+rVV10": 143.1, "PBEsol": 142.4, "LDA": 142.6}, "as_a_film": {"normal_along_a_b_c": [0.71, 0.71, -0.01], "mean_stress_in_the_plane_GPa": {"r²SCAN+rVV10": -0.1, "PBEsol": -0.1, "LDA": -0.1}, "energy_over_the_stress-free_cell_meV_per_formula_unit": {"r²SCAN+rVV10": 7.7, "PBEsol": 7.9, "LDA": 7.7}}, "what_explains_them_in_r²SCAN+rVV10": {"by_element": {"La": {"mean_bond_A": 2.483, "shortest_bond_A": 2.37, "coordination": 5.7, "largest_shift_A": 0.28, "mean_PBEsol_born_charge_along_a_b_c_e": [4.3, 3.8, 4.3]}, "Lu": {"mean_bond_A": 2.187, "shortest_bond_A": 2.175, "coordination": 6.0, "largest_shift_A": 0.0, "mean_PBEsol_born_charge_along_a_b_c_e": [3.84, 3.79, 3.84]}, "O": {"largest_shift_A": 0.73, "mean_PBEsol_born_charge_along_a_b_c_e": [-2.71, -2.53, -2.71]}}, "framework's_bonds": {"ideal": 24, "lost": 0, "new": 0}, "valence_edge": {"over_the_mean_potential_at_the_oxygen_cores_eV": 121.38, "elements'_shares": {"O": 0.89, "Lu": 0.07}}, "conduction_edge": {"over_the_mean_potential_at_the_oxygen_cores_eV": 126.5, "elements'_shares": {"La": 0.69, "Lu": 0.28}}}, "changes": {"from": "perovskite LaLuO₃, stress-free", "1000 over the mean static permittivity": {"r²SCAN+rVV10": -0.9, "PBEsol": -1.0, "LDA": -0.8, "methods_agree_on_the_sign": "yes"}, "the gap, in eV": {"r²SCAN+rVV10": 0.0, "PBEsol": 0.0, "LDA": 0.01, "HSE06": -0.04, "dielectric-dependent hybrid": -0.03, "methods_agree_on_the_sign": "too close to tell"}}, "r²SCAN+rVV10_structure": {"cell_A": [[4.149, -0.001, -4.092], [4.149, -0.001, 4.209], [0.002, -8.299, -0.117]], "fractional_positions": {"La": "0.0126 0.9542 0.5004; 0.9874 0.0458 0.9996; 0.4873 0.4542 0.4989; 0.5127 0.5458 0.0011", "Lu": "0.0000 0.5000 0.7500; 0.0000 0.5000 0.2500; 0.5000 0.0000 0.7500; 0.5000 0.0000 0.2500", "O": "0.8837 0.5461 0.5007; 0.1163 0.4539 0.9993; 0.1979 0.1970 0.6885; 0.6163 0.0460 0.4995; 0.1967 0.1981 0.3119; 0.3837 0.9540 0.0005; 0.3022 0.6980 0.6877; 0.3031 0.6971 0.3112; 0.6978 0.3020 0.8123; 0.8021 0.8030 0.8115; 0.6969 0.3029 0.1888; 0.8033 0.8019 0.1881"}}, "run_times": ["a search with the learned potential PET-MAD, 2 runs (20 atoms): 63 to 116 s each on 16 vCPUs (AMD EPYC, Intel Xeon).", "PBEsol relaxation in VASP, 6 runs (20 atoms): 184 to 284 s each on 16 vCPUs (AMD EPYC, Intel Xeon).", "PBEsol forces on displaced atoms in VASP, 6 runs (20 atoms): 1,016 to 1,564 s each on 16 vCPUs (AMD EPYC, Intel Xeon).", "r²SCAN+rVV10 relaxation in VASP, 2 runs (20 atoms): 884 to 949 s each on 16 vCPUs (AMD EPYC).", "PBEsol permittivity and Born charges by perturbation theory in VASP, 3 runs (20 atoms): 703 to 1,331 s each on 16 vCPUs (AMD EPYC, Intel Xeon).", "r²SCAN+rVV10 forces on displaced atoms in VASP, 5 runs (20 atoms): 862 to 1,502 s each on 16 vCPUs (AMD EPYC, Intel Xeon).", "r²SCAN+rVV10 relaxation under constant forces in VASP (20 atoms): 849 s on 16 vCPUs (Intel Xeon).", "r²SCAN+rVV10 levels on a fine mesh in VASP (20 atoms): 465 s on 16 vCPUs (AMD EPYC).", "PBEsol relaxation under constant forces in VASP (20 atoms): 291 s on 16 vCPUs (AMD EPYC).", "PBEsol levels on a fine mesh in VASP, 3 runs (20 atoms): 193 to 297 s each on 16 vCPUs (AMD EPYC).", "LDA relaxation in VASP, 2 runs (20 atoms): 278 to 355 s each on 16 vCPUs (AMD EPYC, Intel Xeon).", "LDA forces on displaced atoms in VASP, 2 runs (20 atoms): 530 to 1,034 s each on 16 vCPUs (Intel Xeon).", "LDA permittivity and Born charges by perturbation theory in VASP (20 atoms): 620 s on 16 vCPUs (AMD EPYC).", "LDA relaxation under constant forces in VASP (20 atoms): 278 s on 16 vCPUs (AMD EPYC).", "LDA levels on a fine mesh in VASP (20 atoms): 190 s on 16 vCPUs (Intel Xeon).", "HSE06 single point in VASP, 2 runs (20 atoms): 403 to 566 s each on 32 vCPUs (AMD EPYC, Intel Xeon).", "dielectric-dependent hybrid single point in VASP (20 atoms): 501 s on 32 vCPUs (AMD EPYC)."]}